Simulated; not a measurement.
{"material": "amorphous SiO₂/largely crystalline HfO₂ with an oxide layer of 75% Dy and 25% Cs", "family": "dipole layers between amorphous silica and largely crystalline hafnia", "design": {"dopant": "Dy", "codopant": "Cs", "share": 25}, "added_cations_1e14_per_cm2": {"Cs": 1.81, "Dy": 5.44}, "method": "Learned potentials made this structure. NEP89 quenched the two films, and PET-MAD relaxed them, and then, with every mass set to 25 u, melted the middle of the stack at 5000 K, held it at 3200 K for 4.5 ps, cooled it to 1400 K in 9 ps and then to 100 K, and relaxed it. r²SCAN in our DFT code at 500 eV (PAW, Γ point, dipole correction) then relaxed it for up to 12 steps, towards 0.12 eV/Å. Atoms tagged 0 stayed where the potentials put them, and those tagged 2 moved as one body. The undoped stacks' and crystalline oxides' values were calculated beforehand in our DFT code, with the same PAW files. A threshold shift is the vacuum step of a blank, which is the same stack with a layer of HfO₂, less this stack's. The learned potential is poor for open 4f shells, so it melted Y in place of Dy, and only the DFT relaxation tells the two apart. There Dy is trivalent, with its 4f electrons held in the core, so their levels are left out of the gap.", "check_against_measurements": "This method missed its check: for six elements, differences between mean shifts were 0.32 V off, where 0.25 was allowed and predicting no change gives 0.44. That supports a large change's direction, and not its size. The other quantities are unchecked. No measured shift was compared for Cs. Measured with Dy alone, in other stacks: about −0.25 V from a 1 nm cap, of which an unknown share reached the interface (Van Elshocht et al., Journal of Vacuum Science and Technology B 27, 209, 2009).", "limits": "There is no silicon channel, gate metal or fixed charge, and the layer was put at the interface by hand. The potentials have no explicit long-range electrostatics. PET-MAD's energies favour large dipoles more than r²SCAN's do, so it probably exaggerates differences between layers. The slab's free faces can set its gap. The melt's height is fixed by an assumed volume for each oxide, which the added thickness mostly repeats.", "note": "This is one small glass. Its step scatters from glass to glass by 0.6 to 1.2 V, depending on the layer, so only the mean of many is a prediction. A state's shares are as our DFT code divides it among the atoms, and another division would give other shares.", "caution": "Some of these results are doubtful; see the notes after them.", "zero_of_the_shifts": "The blank only adds HfO₂ to HfO₂, which should shift nothing, yet its vacuum step lies 0.26 ± 0.05 V from that of the stack with no layer, for an unknown cause. So the zero of these shifts is unsure by about that much, and those from the blank were mostly more negative than the measured ones.", "threshold_shift_of_all_cells_V": {"mean": -0.76, "standard_error": 0.079, "cells": 125, "mean_from_the_stack_with_no_layer": -0.489}, "r2SCAN": {"vacuum_step_hafnia_less_silica_eV": -1.478, "slab_gap_eV": 3.602, "highest_filled_state_shares": {"O": 0.94, "Si": 0.0, "Hf": 0.03, "Dy": 0.02, "Cs": 0.01}, "lowest_empty_state_shares": {"O": 0.41, "Si": 0.0, "Hf": 0.58, "Dy": 0.0, "Cs": 0.0}, "threshold_shift_V": 0.089, "largest_force_left_eV_per_angstrom": 0.094, "dopants": {"Cs": {"effective_coordination_number": 8.87, "oxygen_bond_angstrom": 3.224, "share_of_its_oxygens_on_Si": 0.37, "share_of_its_oxygens_on_Hf": 0.68}, "Dy": {"effective_coordination_number": 4.54, "oxygen_bond_angstrom": 2.216, "share_of_its_oxygens_on_Si": 0.48, "share_of_its_oxygens_on_Hf": 0.43}}, "Si_O_Si_bridges": 44, "oxygens_on_one_Si": 9, "O_O_bonds": 0}, "structure_from_the_learned_potentials": {"cell_angstrom": [10.5, 10.5, 29.0], "elements": "O O O Si O O Si Si O O O O O O Si O O Si Si O O O Si O O Si Si Si Si O O O Si Si O O O O O O O O O Si O Si O O O O O O Si Si Si O Si O Si O Si O O Si O Si Si O O O O O O O Hf O O O Hf O O O Hf O O O O Hf Hf Hf O Hf Hf Hf O Hf Hf O Hf O Hf Hf O O O Hf Hf O O O O O Hf O O O Hf O O O Hf Hf O Hf O Hf Hf O O O O O O O O O Hf O O O O O O O Dy O O O O O Dy Dy Cs O Cs O Dy O O Dy O Dy", "tags": "001010111011001110000110000011110101011110001100110011000111111100001100212122211211121222112121112111212212211112122212222121111112221122221212111111111111111111", "positions_angstrom": [[1.993, 1.491, 8.602], [4.124, 2.274, 7.205], [3.639, 6.802, 11.906], [9.264, 4.665, 5.681], [8.714, 3.733, 9.64], [5.684, 2.677, 5.174], [5.177, 9.262, 9.018], [3.276, 5.501, 13.103], [8.682, 8.94, 9.713], [8.797, 4.752, 7.236], [8.306, 6.369, 9.929], [0.932, 5.894, 9.658], [2.145, 7.383, 7.666], [10.11, 0.345, 8.358], [7.409, 7.34, 14.7], [10.364, 9.82, 11.964], [1.98, 5.022, 12.087], [0.971, 0.713, 7.595], [4.201, 2.12, 5.6], [4.209, 0.537, 5.238], [8.827, 8.846, 5.691], [3.452, 3.429, 9.509], [8.698, 10.362, 8.928], [0.707, 1.694, 6.312], [6.186, 9.282, 5.67], [2.077, 8.446, 6.433], [9.853, 7.606, 6.001], [4.667, 9.713, 6.058], [6.717, 0.953, 10.75], [4.872, 9.099, 12.5], [7.252, 4.78, 11.739], [6.518, 4.563, 8.719], [0.854, 7.152, 8.63], [6.369, 4.878, 13.172], [7.365, 2.613, 7.305], [4.85, 4.854, 12.527], [4.688, 10.034, 7.647], [4.008, 8.606, 9.956], [0.538, 7.24, 11.972], [0.886, 8.448, 9.701], [2.328, 9.092, 11.939], [10.065, 7.369, 7.627], [2.804, 2.816, 5.027], [7.881, 3.848, 8.222], [5.752, 10.435, 9.956], [6.481, 9.086, 12.433], [1.689, 9.894, 7.037], [1.978, 3.761, 7.304], [9.9, 4.945, 11.578], [4.966, 10.274, 17.904], [3.549, 8.567, 5.757], [7.71, 10.076, 7.694], [3.751, 8.338, 11.549], [0.782, 5.762, 11.311], [2.926, 2.761, 8.172], [8.186, 3.61, 5.008], [1.425, 3.113, 5.918], [6.306, 8.059, 8.847], [8.53, 4.945, 10.722], [6.893, 7.978, 11.353], [7.554, 7.794, 9.884], [6.009, 2.316, 11.041], [7.076, 0.1, 12.157], [0.801, 8.717, 11.308], [9.304, 6.249, 5.264], [7.235, 2.443, 5.682], [7.643, 9.903, 6.083], [7.726, 0.898, 5.392], [8.122, 0.998, 9.928], [3.15, 4.04, 14.0], [0.268, 4.088, 5.348], [0.856, 7.983, 5.449], [8.286, 4.817, 23.939], [4.331, 6.908, 18.261], [1.742, 3.064, 23.563], [6.733, 3.78, 14.246], [8.284, 1.318, 23.935], [0.27, 10.065, 22.178], [9.657, 8.314, 22.465], [3.865, 1.037, 20.307], [7.405, 8.758, 13.757], [0.268, 3.066, 22.176], [2.886, 6.542, 16.643], [9.83, 9.758, 17.982], [9.337, 4.653, 20.232], [2.993, 10.072, 21.98], [4.463, 8.548, 20.34], [1.743, 10.065, 23.566], [1.743, 6.564, 23.559], [6.993, 6.564, 23.567], [4.102, 5.15, 20.192], [5.482, 5.112, 18.687], [4.409, 8.317, 22.462], [1.858, 0.053, 20.156], [3.037, 8.317, 23.932], [5.466, 10.417, 19.84], [8.309, 6.386, 19.807], [6.966, 1.227, 20.234], [6.99, 3.064, 23.564], [10.457, 0.911, 20.316], [7.809, 3.076, 19.747], [0.351, 8.034, 18.335], [0.594, 1.316, 23.992], [6.602, 7.884, 15.976], [3.037, 4.814, 23.93], [9.656, 1.315, 22.464], [8.703, 10.36, 19.533], [5.846, 8.319, 23.992], [5.519, 3.064, 22.174], [1.639, 8.568, 19.961], [6.774, 6.669, 18.465], [1.645, 4.894, 16.284], [3.392, 0.477, 16.636], [2.995, 6.566, 21.976], [7.009, 9.289, 19.001], [5.521, 6.567, 22.177], [4.404, 1.314, 22.464], [0.596, 4.818, 23.989], [1.069, 7.661, 16.437], [8.244, 10.065, 21.981], [6.992, 10.065, 23.564], [9.655, 4.815, 22.465], [8.287, 8.315, 23.937], [3.126, 3.489, 15.84], [0.596, 8.312, 23.99], [3.14, 7.004, 19.922], [5.625, 8.325, 17.565], [4.212, 4.838, 16.941], [2.069, 0.151, 18.24], [3.716, 8.466, 16.446], [6.839, 4.857, 20.217], [8.243, 6.565, 21.981], [0.271, 6.564, 22.17], [5.845, 4.815, 23.989], [8.761, 1.694, 18.498], [9.377, 8.25, 20.223], [4.408, 4.815, 22.46], [5.843, 1.314, 23.99], [2.99, 3.061, 21.977], [3.036, 1.317, 23.94], [8.375, 1.073, 15.346], [8.241, 3.069, 21.98], [4.576, 2.067, 16.241], [5.523, 10.066, 22.171], [10.028, 5.459, 16.246], [9.201, 3.524, 16.413], [6.495, 6.372, 13.79], [9.555, 6.53, 18.169], [2.99, 6.567, 14.394], [6.574, 3.458, 18.147], [1.934, 8.804, 14.582], [9.086, 10.341, 13.739], [2.446, 1.783, 12.043], [1.844, 6.453, 18.546], [1.534, 3.547, 19.351], [0.216, 10.132, 15.017], [7.15, 2.71, 16.054], [8.863, 6.791, 14.968], [3.07, 10.5, 14.797], [5.241, 4.167, 10.327], [1.873, 2.011, 16.409], [10.186, 1.211, 16.661]]}, "structure_after_r2SCAN": {"cell_angstrom": [10.5, 10.5, 29.0], "elements": "O O O Si O O Si Si O O O O O O Si O O Si Si O O O Si O O Si Si Si Si O O O Si Si O O O O O O O O O Si O Si O O O O O O Si Si Si O Si O Si O Si O O Si O Si Si O O O O O O O Hf O O O Hf O O O Hf O O O O Hf Hf Hf O Hf Hf Hf O Hf Hf O Hf O Hf Hf O O O Hf Hf O O O O O Hf O O O Hf O O O Hf Hf O Hf O Hf Hf O O O O O O O O O Hf O O O O O O O Dy O O O O O Dy Dy Cs O Cs O Dy O O Dy O Dy", "tags": "001010111011001110000110000011110101011110001100110011000111111100001100212122211211121222112121112111212212211112122212222121111112221122221212111111111111111111", "positions_angstrom": [[1.993, 1.491, 8.602], [4.124, 2.274, 7.205], [3.671, 6.681, 11.699], [9.264, 4.665, 5.681], [8.726, 3.707, 9.619], [5.684, 2.677, 5.174], [5.21, 9.237, 8.974], [3.296, 5.419, 12.949], [8.698, 8.927, 9.689], [8.797, 4.752, 7.236], [8.344, 6.354, 9.864], [0.896, 5.881, 9.627], [2.145, 7.383, 7.666], [10.11, 0.345, 8.358], [7.479, 7.302, 14.551], [10.462, 9.884, 11.812], [1.946, 5.005, 12.006], [0.971, 0.713, 7.595], [4.201, 2.12, 5.6], [4.209, 0.537, 5.238], [8.827, 8.846, 5.691], [3.442, 3.442, 9.498], [8.703, 10.358, 8.924], [0.707, 1.694, 6.312], [6.186, 9.282, 5.67], [2.077, 8.446, 6.433], [9.853, 7.606, 6.001], [4.667, 9.713, 6.058], [6.708, 0.946, 10.709], [4.883, 8.978, 12.446], [7.254, 4.774, 11.672], [6.54, 4.595, 8.706], [0.854, 7.152, 8.63], [6.393, 4.858, 13.101], [7.365, 2.613, 7.305], [4.888, 4.816, 12.455], [4.688, 10.034, 7.647], [4.035, 8.567, 9.879], [0.504, 7.248, 11.916], [0.926, 8.454, 9.653], [2.378, 8.981, 11.896], [10.065, 7.369, 7.627], [2.804, 2.816, 5.027], [7.881, 3.848, 8.222], [5.768, 10.403, 9.92], [6.488, 9.041, 12.34], [1.689, 9.894, 7.037], [1.978, 3.761, 7.304], [9.874, 4.948, 11.561], [5.004, 10.202, 17.654], [3.549, 8.567, 5.757], [7.71, 10.076, 7.694], [3.79, 8.237, 11.453], [0.747, 5.758, 11.271], [2.926, 2.761, 8.172], [8.186, 3.61, 5.008], [1.425, 3.113, 5.918], [6.34, 8.043, 8.757], [8.529, 4.938, 10.671], [6.877, 7.933, 11.252], [7.577, 7.769, 9.804], [5.989, 2.311, 10.968], [7.047, 0.068, 12.097], [0.847, 8.706, 11.246], [9.304, 6.249, 5.264], [7.235, 2.443, 5.682], [7.643, 9.903, 6.083], [7.726, 0.898, 5.392], [8.127, 0.996, 9.917], [3.168, 3.934, 13.789], [0.268, 4.088, 5.348], [0.856, 7.983, 5.449], [8.32, 4.742, 23.648], [4.343, 6.815, 18.002], [1.776, 2.989, 23.272], [6.779, 3.754, 14.15], [8.318, 1.243, 23.643], [0.304, 9.99, 21.886], [9.691, 8.24, 22.173], [3.891, 0.969, 20.013], [7.476, 8.694, 13.606], [0.302, 2.992, 21.884], [2.916, 6.447, 16.417], [9.864, 9.665, 17.712], [9.38, 4.578, 19.948], [3.027, 9.997, 21.688], [4.501, 8.468, 20.047], [1.777, 9.99, 23.274], [1.777, 6.489, 23.267], [7.027, 6.49, 23.275], [4.126, 5.058, 19.927], [5.508, 5.018, 18.438], [4.443, 8.242, 22.17], [1.889, -0.029, 19.877], [3.071, 8.242, 23.64], [5.502, 10.358, 19.582], [8.338, 6.304, 19.522], [6.999, 1.162, 19.973], [7.024, 2.989, 23.272], [10.473, 0.841, 20.029], [7.854, 3.0, 19.475], [0.366, 7.935, 18.077], [0.628, 1.241, 23.7], [6.747, 7.899, 15.841], [3.071, 4.739, 23.638], [9.69, 1.24, 22.172], [8.732, 10.286, 19.242], [5.88, 8.244, 23.7], [5.553, 2.989, 21.882], [1.675, 8.492, 19.679], [6.777, 6.592, 18.23], [1.695, 4.804, 16.045], [3.457, 0.425, 16.392], [3.029, 6.492, 21.684], [7.034, 9.212, 18.766], [5.555, 6.492, 21.886], [4.438, 1.239, 22.172], [0.63, 4.743, 23.698], [1.11, 7.566, 16.204], [8.278, 9.99, 21.689], [7.026, 9.99, 23.272], [9.689, 4.741, 22.173], [8.321, 8.24, 23.646], [3.179, 3.399, 15.624], [0.63, 8.238, 23.698], [3.163, 6.925, 19.649], [5.642, 8.25, 17.358], [4.242, 4.746, 16.719], [2.078, 0.063, 17.973], [3.75, 8.382, 16.186], [6.876, 4.767, 19.96], [8.277, 6.49, 21.69], [0.305, 6.49, 21.878], [5.879, 4.74, 23.697], [8.762, 1.596, 18.195], [9.417, 8.153, 19.938], [4.442, 4.74, 22.168], [5.877, 1.24, 23.698], [3.024, 2.986, 21.685], [3.07, 1.242, 23.648], [8.489, 0.999, 15.121], [8.275, 2.994, 21.688], [4.641, 1.997, 16.024], [5.557, 9.991, 21.879], [10.09, 5.36, 15.988], [9.282, 3.428, 16.193], [6.474, 6.346, 13.732], [9.567, 6.43, 17.882], [3.044, 6.492, 14.21], [6.612, 3.375, 17.899], [2.04, 8.74, 14.409], [9.168, 10.23, 13.58], [2.562, 1.66, 11.92], [1.85, 6.347, 18.311], [1.539, 3.46, 19.052], [0.318, 10.048, 14.837], [7.251, 2.59, 15.878], [8.931, 6.722, 14.729], [3.164, 10.464, 14.554], [5.228, 4.185, 10.283], [1.932, 1.926, 16.196], [10.274, 1.115, 16.435]]}, "notes_on_the_results": {"known_limit": "Where our DFT code holds a lanthanide's 4f shell in the core, it uses pslibrary's PAW files with an added f projector. That projector was set by agreement with VASP, so a repeat in VASP isn't wholly independent. "}, "run_times": ["melt and quench of 2 cells with the learned potential PET-MAD, 64 runs (162 atoms): 1,912 to 5,877 s each on 4 vCPUs (AMD EPYC, Intel Xeon).", "r²SCAN relaxation in our DFT code, 126 runs (162 atoms): 134 to 1,678 s each on 16 vCPUs (AMD EPYC, Intel Xeon).", "HSE06 single point in our DFT code, 4 runs (162 atoms): 499 to 772 s each on 16 vCPUs (AMD EPYC)."]}